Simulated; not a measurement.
{"formula": "AgTaP2O6(P2O7)", "space_group": "P2_12_12_1", "property": "dielectric response", "method": {"name": "r²SCAN perturbation theory, at 0 K", "program": "dft", "known_error": "In our tests against measurements, in r²SCAN, electronic permittivities under 5, in transition metals' compounds, were typically 10% off (4 crystals), and static ones under 20 were 4% off (85, mostly measured at room temperature)."}, "notes": ["The indices and the reflectance, at normal incidence, hold well below the gap and above the vibrations, and the polarisability is by Clausius and Mossotti's relation. A single permittivity is a mean over directions, and the single index and the reflectance follow from the mean electronic permittivity. The principal indices are listed lowest first, and the birefringence is their spread.", "Tensors have x along a and y in the plane of a and b, and a Born tensor is that of the atom at its site's listed position, with a row for each direction of the field. An element's sites are numbered in the structure's order.", "The listed frequencies are harmonic, at Γ and transverse, with each degenerate set given once. Stability away from Γ wasn't calculated.", "The static permittivity is for a cell that keeps its shape, so it leaves out any part from a piezoelectric strain.", "The values leave out spin–orbit coupling.", "The remaining notes are on the crystal's structure and ground state.", "r²SCAN puts Cu's and Ag's filled d levels too high, so such a compound's gap is typically 0.8 to 1.5 eV too narrow, and can close.", "With spin–orbit coupling a gap in r²SCAN is usually too narrow, so it needn't be nearer the real one than the gap without."], "caution": "Some of these results are doubtful; see the notes after them.", "structure": {"cell": {"a": 7.098, "b": 8.304, "c": 17.458}, "sites": [["Ag", "4a", 0.2084, 0.2131, 0.4794], ["Ta", "4a", 0.2293, 0.777, 0.7144], ["P", "4a", 0.0651, 0.808, 0.4249], ["P", "4a", 0.0866, 0.3975, 0.9246], ["P", "4a", 0.0993, 0.4002, 0.6611], ["P", "4a", 0.0995, 0.8465, 0.1711], ["O", "4a", 0.0066, 0.2805, 0.9893], ["O", "4a", 0.0147, 0.8413, 0.6476], ["O", "4a", 0.0733, 0.5694, 0.9426], ["O", "4a", 0.0766, 0.3008, 0.2818], ["O", "4a", 0.0708, 0.8527, 0.0878], ["O", "4a", 0.0825, 0.8274, 0.8043], ["O", "4a", 0.1063, 0.2673, 0.1239], ["O", "4a", 0.1073, 0.4109, 0.5775], ["O", "4a", 0.1301, 0.5595, 0.7053], ["O", "4a", 0.1593, 0.9622, 0.4118], ["O", "4a", 0.1749, 0.0024, 0.2085], ["O", "4a", 0.1995, 0.6556, 0.4149], ["O", "4a", 0.2426, 0.7118, 0.1989]], "relaxed_in": "r²SCAN", "starting_structure": "a measured one from the Crystallography Open Database"}, "values": {"static_permittivity": 8.39, "electronic_permittivity": 3.02, "ionic_permittivity": 5.37, "refractive_index": 1.74, "principal_refractive_indices": [1.732, 1.733, 1.751], "birefringence": 0.018, "reflectance_below_the_gap": 0.073, "electronic_polarisability_Å3_per_formula_unit": 24.7, "static_permittivity_tensor": [[9.29, 0, 0], [0, 8.28, 0], [0, 0, 7.6]], "electronic_permittivity_tensor": [[3.0, 0, 0], [0, 3.06, 0], [0, 0, 3.0]], "born_charges_e": [{"site": "Ag", "mean": 1.42, "tensor": [[1.35, 0.08, 0.06], [0.15, 1.48, 0.06], [0.07, 0.07, 1.43]]}, {"site": "Ta", "mean": 6.94, "tensor": [[7.05, -0.13, -0.51], [-0.13, 7.17, 0.2], [0.51, -0.25, 6.6]]}, {"site": "P1", "mean": 3.94, "tensor": [[4.28, -0.56, 0.17], [0.1, 3.35, 0.38], [0.7, 0.1, 4.18]]}, {"site": "P2", "mean": 3.99, "tensor": [[4.19, 0.19, 0.76], [-0.47, 3.47, 0.45], [0.18, -0.13, 4.3]]}, {"site": "P3", "mean": 4.23, "tensor": [[4.32, 0.58, 0.02], [0.13, 4.83, 0.33], [-1.02, -0.46, 3.55]]}, {"site": "P4", "mean": 4.31, "tensor": [[4.38, 0.21, -0.18], [0.58, 4.78, 0.25], [-0.85, -0.29, 3.76]]}, {"site": "O1", "mean": -1.81, "tensor": [[-1.22, -0.23, 0.6], [-0.1, -1.17, 0.39], [0.8, 0.52, -3.05]]}, {"site": "O2", "mean": -2.18, "tensor": [[-2.53, 0.68, -1.66], [0.58, -1.31, 0.7], [-1.56, 0.74, -2.7]]}, {"site": "O3", "mean": -1.39, "tensor": [[-1.18, -0.13, -0.11], [0.05, -1.82, -0.28], [-0.04, -0.18, -1.18]]}, {"site": "O4", "mean": -2.38, "tensor": [[-3.26, 0.97, 1.81], [1.02, -1.47, -0.69], [1.75, -0.78, -2.4]]}, {"site": "O5", "mean": -1.47, "tensor": [[-1.31, -0.08, -0.05], [-0.12, -1.19, -0.19], [-0.03, -0.07, -1.9]]}, {"site": "O6", "mean": -2.32, "tensor": [[-2.88, 0.9, 1.85], [0.85, -1.47, -0.76], [1.49, -0.69, -2.62]]}, {"site": "O7", "mean": -2.15, "tensor": [[-2.63, 0.47, -1.61], [0.57, -1.13, 0.55], [-1.73, 0.5, -2.7]]}, {"site": "O8", "mean": -1.39, "tensor": [[-1.14, -0.07, 0], [-0.02, -1.26, -0.2], [0.16, -0.06, -1.78]]}, {"site": "O9", "mean": -2.28, "tensor": [[-1.39, -1.13, -0.22], [-1.02, -4.28, -1.0], [-0.02, -0.32, -1.17]]}, {"site": "O10", "mean": -1.31, "tensor": [[-1.17, -0.15, 0.01], [-0.34, -1.65, -0.06], [-0.06, -0.03, -1.12]]}, {"site": "O11", "mean": -2.29, "tensor": [[-1.51, -1.23, -0.33], [-1.28, -4.22, -0.82], [-0.02, -0.27, -1.14]]}, {"site": "O12", "mean": -1.91, "tensor": [[-2.99, 1.37, 0], [1.08, -1.8, 0.01], [-0.12, -0.04, -0.94]]}, {"site": "O13", "mean": -1.94, "tensor": [[-2.36, 1.29, 0.11], [1.29, -2.33, -0.09], [0.03, -0.05, -1.11]]}], "infrared_active_frequencies_cm-1": [28, 34, 36, 43, 43, 48, 53, 56, 58, 62, 64, 68, 69, 75, 78, 81, 84, 86, 95, 98, 101, 101, 109, 115, 115, 116, 124, 130, 132, 135, 141, 148, 158, 164, 165, 168, 169, 173, 177, 180, 182, 187, 201, 201, 206, 206, 207, 211, 215, 218, 224, 238, 240, 254, 254, 255, 262, 266, 273, 283, 286, 288, 291, 294, 295, 305, 306, 320, 322, 322, 326, 327, 335, 343, 347, 351, 368, 370, 377, 378, 387, 391, 392, 401, 405, 408, 415, 430, 442, 444, 448, 449, 452, 458, 476, 480, 490, 495, 495, 511, 511, 513, 542, 543, 543, 550, 563, 567, 568, 580, 581, 584, 585, 590, 592, 593, 597, 619, 620, 624, 681, 705, 709, 730, 731, 732, 740, 742, 790, 912, 914, 915, 915, 935, 935, 936, 954, 960, 974, 975, 984, 1036, 1065, 1085, 1088, 1092, 1092, 1099, 1099, 1102, 1109, 1110, 1117, 1166, 1199, 1213, 1250, 1250, 1257, 1271, 1273, 1278, 1287, 1290, 1298, 1302, 1329, 1335], "permittivity_that_each_adds": [0.02, 0.01, 0.01, 0.13, 0.0, 0.01, 0.09, 0.01, 0.0, 0.0, 0.01, 0.05, 0.04, 0.11, 0.0, 0.17, 0.0, 0.16, 0.02, 0.01, 0.02, 0.04, 0.04, 0.03, 0.01, 0.01, 0.02, 0.04, 0.01, 0.0, 0.0, 0.09, 0.01, 0.01, 0.02, 0.0, 0.01, 0.03, 0.0, 0.0, 0.06, 0.1, 0.01, 0.03, 0.05, 0.28, 0.13, 0.01, 0.03, 0.08, 0.01, 0.26, 0.07, 0.0, 0.09, 0.1, 0.09, 0.05, 0.09, 0.25, 0.1, 0.09, 0.02, 0.04, 0.03, 0.1, 0.01, 0.02, 0.01, 0.0, 0.02, 0.01, 0.01, 0.0, 0.0, 0.03, 0.03, 0.0, 0.01, 0.03, 0.04, 0.0, 0.01, 0.01, 0.0, 0.0, 0.06, 0.0, 0.04, 0.03, 0.06, 0.01, 0.02, 0.06, 0.03, 0.0, 0.04, 0.0, 0.12, 0.0, 0.02, 0.01, 0.01, 0.0, 0.04, 0.01, 0.03, 0.0, 0.0, 0.0, 0.0, 0.0, 0.0, 0.0, 0.0, 0.01, 0.0, 0.0, 0.01, 0.0, 0.0, 0.02, 0.0, 0.0, 0.01, 0.0, 0.01, 0.0, 0.0, 0.08, 0.01, 0.11, 0.0, 0.22, 0.0, 0.18, 0.02, 0.17, 0.02, 0.02, 0.05, 0.0, 0.0, 0.02, 0.01, 0.01, 0.0, 0.0, 0.0, 0.0, 0.0, 0.0, 0.0, 0.0, 0.0, 0.0, 0.02, 0.0, 0.0, 0.01, 0.01, 0.02, 0.01, 0.03, 0.0, 0.0, 0.0, 0.0], "other_optical_frequencies_cm-1": [22, 35, 48, 54, 66, 75, 92, 108, 116, 125, 131, 139, 167, 169, 193, 197, 204, 229, 250, 261, 280, 286, 291, 310, 321, 335, 345, 389, 407, 411, 425, 450, 453, 485, 510, 540, 550, 566, 588, 592, 618, 681, 730, 790, 911, 914, 936, 954, 985, 1080, 1093, 1099, 1175, 1249, 1270, 1288, 1336], "highest_polar_longitudinal_frequency_cm-1": 1336}, "ground_state": {"method": "r²SCAN", "program": "dft", "energy_above_hull_meV_per_atom": 0, "magnetic_order": "none"}, "notes_on_the_results": {"notes": ["Of the 5.37 that the ions add to the mean permittivity, 0.28 comes from the vibration at 206 cm⁻¹ (kinetic energy 65% O, 22% Ta and 12% P). The lowest vibration that adds 0.1 or more is at 43 cm⁻¹ (57% Ag and 26% O), and adds 0.13. The polar vibrations' mean frequency, weighted by what each adds and taken over inverse squares, is 140 cm⁻¹. That leaves out those under 43 cm⁻¹, which together add only 0.04.", "The lowest optical vibration's kinetic energy is 37% O, 29% Ta, 21% Ag and 12% P, and the highest one's 58% O and 42% P.", "The lowest vibration at Γ, at 22 cm⁻¹, is too near zero to tell whether the crystal would distort.", "The remaining notes are on the crystal's structure and ground state.", "The ground state's band edges weren't searched for again with spin–orbit coupling, so its gap with that may be too wide."]}, "run_times": {"this_property": ["r²SCAN DFPT Γ-point phonons, permittivity and Born charges with their ground state (76 atoms, 18 k-points, further k-points of its own for the field's response): 22 s on one H100 GPU."]}}